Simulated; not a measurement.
{"formula": "MnZn8", "space_group": "I4/mmm", "property": "electric field gradients and quadrupole couplings", "method": {"name": "r²SCAN", "program": "dft", "known_error": "In our tests on 74 crystals, none a known magnet or with a U, 83 quadrupole couplings lay typically 10% from the measured ones, but small ones can be far off, and in four salts with nearly degenerate d orbitals Fe's Mössbauer splittings were mostly 1.6 to 3 times too large."}, "notes": ["The gradients are those of the magnetic state, whose order, uneven filling of the orbitals or slight distortion can give a site a gradient or an asymmetry that the structure's symmetry forbids.", "The remaining notes are on the crystal's structure and ground state.", "r²SCAN can give a metal moments that are too large, or that the real one lacks, and can choose the wrong order."], "caution": "Some of these results are doubtful; see the notes after them.", "values": {"sites": null}, "structure": {"cell": {"a": 8.109, "c": 3.85}, "sites": [["Mn", "2a", 0, 0, 0], ["Zn", "8h", 0.3327, 0.3327, 0], ["Zn", "8i", 0.3345, 0, 0]], "relaxed_in": "r²SCAN", "starting_structure": "a calculated one from the Alexandria database"}, "ground_state": {"method": "r²SCAN", "program": "dft", "energy_above_hull_meV_per_atom": 24, "magnetic_order": "antiferromagnetic"}, "notes_on_the_results": {"notes": ["The gradients are for atoms at rest. Vzz is the tensor's principal value of largest size, in 10²¹ V/m², and η its asymmetry. C_Q is the size of eQVzz/h, for ⁵⁵Mn, which has spin 5/2 and Q = +330 mb (Stone, IAEA, INDC(NDS)-0833, 2021). A site's number counts its element's sites in the structure's order. None is given as a value, since a gradient at Mn didn't settle.", "The gradient at Mn didn't settle, since its Vzz of about −0.15 changes by 0.09 on a coarser mesh of k-points.", "Vzz at other sites: Zn1 +1.07 to +1.20, Zn2 −1.43 to −1.27.", "At another element's site that isn't called unsure, a coarser mesh of k-points may change the gradient by up to a quarter, or by 0.04 × 10²¹ V/m² where it is small.", "The remaining notes are on the crystal's structure and ground state.", "A non-collinear magnetic order, of which none was calculated, is likely to be lower.", "In its magnetic order, a distortion strains the crystal by up to 0.7% and shifts atoms by up to 0.01 Å, which is averaged out in the structure that is given."]}, "run_times": {"this_property": ["r²SCAN single point with electric field gradients, 2 runs (36 atoms, spin-polarised): 1.9 min (120 k-points) and 4.7 min (243 k-points) on 16 vCPUs (AMD EPYC)."]}}